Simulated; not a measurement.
{"formula": "CuIrS2", "space_group": "P2_1/m", "property": "elastic stiffness", "method": {"name": "r²SCAN, from the stresses under strains of about 1% with the atoms relaxed, at 0 K", "program": "dft", "known_error": "In our tests of r²SCAN on semiconductors and insulators without moments, the bulk modulus was typically 6% from the measured one (167 crystals), and the shear modulus 4%, mostly too high (57)."}, "notes": ["The constants are the independent ones, in Voigt's notation, with x along a and y in the plane of a and b.", "The first three moduli are a polycrystal's, as Hill's means of Reuss's and Voigt's bounds, and they give the sound speeds and the Debye temperature. The hydrostatic bulk modulus is a single crystal's, in the limit of zero pressure. The minimum conductivity is Cahill's estimate of what vibrations alone would carry in the same solid fully disordered, at high temperature, and isn't the crystal's.", "An elastically stable crystal can still have unstable vibrations.", "The values leave out spin–orbit coupling.", "The remaining notes are on the crystal's structure and ground state.", "r²SCAN puts Cu's and Ag's filled d levels too high, so such a compound's gap is typically 0.6 to 1.1 eV too narrow, and can close."], "caution": "Some of these results are doubtful; see the notes after them.", "structure": {"cell": {"a": 6.198, "b": 3.582, "c": 6.909, "beta": 107.37}, "sites": [["Cu", "2e", 0.1994, 0.25, 0.0029], ["Ir", "2e", 0.7494, 0.25, 0.4919], ["S", "2e", 0.1353, 0.25, 0.6799], ["S", "2e", 0.3504, 0.25, 0.3259]], "relaxed_in": "r²SCAN", "starting_structure": "a calculated one from the Alexandria database"}, "values": {"bulk_modulus_GPa": 107, "shear_modulus_GPa": 33.2, "young_modulus_GPa": 90.3, "poisson_ratio": 0.36, "elastically_stable": true, "elastic_constants_GPa": {"C11": 166, "C12": 56.9, "C13": 69.2, "C22": 166, "C23": 70.5, "C33": 263, "C44": 12.5, "C55": 13.1, "C66": 53.9, "C15": 1.8, "C25": -1.9, "C35": -0.2, "C46": -2.1}, "density_g_per_cm3": 7.26, "hydrostatic_bulk_modulus_GPa": 104, "bulk_modulus_bounds_GPa": [104, 110], "shear_modulus_bounds_GPa": [24.0, 42.4], "universal_anisotropy_index": 3.9, "bulk_over_shear_modulus": 3.22, "young_moduli_along_x_y_z_GPa": [137, 136, 219], "linear_compressibilities_along_x_y_z_per_TPa": [3.97, 3.95, 1.7], "longitudinal_sound_speed_km_per_s": 4.56, "transverse_sound_speed_km_per_s": 2.14, "mean_sound_speed_km_per_s": 2.41, "debye_temperature_K": 272, "minimum_lattice_thermal_conductivity_W_per_m_K": 0.71}, "ground_state": {"method": "r²SCAN", "program": "dft", "energy_above_hull_meV_per_atom": 51, "magnetic_order": "none"}, "notes_on_the_results": {"notes": ["The crystal is so anisotropic that its polycrystal's shear modulus, and what follows from that, is only a rough guide."]}, "run_times": {"this_property": ["r²SCAN relaxation in a fixed cell for the elastic constants, 9 runs (8 atoms, 140 k-points): from 5 s (1 step) to 17 s (5 steps) on 16 vCPUs (AMD EPYC), summing to 1.7 min."]}}